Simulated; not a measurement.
{"formula": "Y4Ta2Si3C3", "space_group": "C2/c", "property": "relaxed structure and formation energy", "method": {"name": "r²SCAN", "program": "dft", "known_error": "On alloys and other crystals with few anions or none in our tests, it missed measured formation enthalpies by 0.05 eV per atom and volumes by 1.5% on average. Its competing phases and elements may have used any of our builds. Put on one zero, their energies agreed within 0.13 meV per atom in nine of ten, but about one magnetic run in fifty ended in another state."}, "notes": ["A learned potential took the relaxation's first steps, and DFT finished it. No distortion of lower symmetry was looked for, except any that an order of spins or orbitals brings, so the crystal may be unstable against one.", "The values with spin–orbit coupling rest on a further run, with no atom moved. All the others leave it out.", "The hull is built from a list of measured and predicted phases of these elements, in the same method. Most of those were relaxed by a learned potential and then loosely by DFT, which in a few left the potential's cell as it was.", "In our tests the cohesive energies of 22 transition metals missed by 0.4 eV per atom on average, and a compound carries its elements' errors in proportion.", "The states at the Fermi level are averaged over about 0.1 eV.", "A label such as Y1 counts that element's sites, in the structure's order.", "The formation energy is relative to hcp Y (ferromagnetic in r²SCAN, unlike the real metal; the moments lower that metal by about 40 meV per Y atom), bcc Ta, diamond Si and graphite.", "Our list of phases has no other structure of this formula, so none was compared."], "structure": {"cell": {"a": 10.295, "b": 5.988, "c": 14.087, "beta": 104.82}, "sites": [["Y", "8f", 0.1193, 0.0737, 0.1052], ["Y", "8f", 0.2083, 0.0896, 0.3949], ["Ta", "8f", 0.0624, 0.4112, 0.9234], ["Si", "4e", 0, 0.8225, 0.25], ["Si", "8f", 0.1192, 0.4679, 0.2479], ["C", "4c", 0.25, 0.25, 0], ["C", "8f", 0.0747, 0.2764, 0.5003]], "relaxed_in": "r²SCAN", "before_relaxation": {"source": "a calculated one from the Open Quantum Materials Database", "space_group": "C2/c", "cell": {"a": 10.296, "b": 5.989, "c": 14.127, "beta": 104.77}, "sites": [["Y", "8f", 0.1196, 0.0742, 0.1053], ["Y", "8f", 0.2085, 0.0889, 0.3946], ["Ta", "8f", 0.0622, 0.4116, 0.9234], ["Si", "4e", 0, 0.823, 0.25], ["Si", "8f", 0.1201, 0.4644, 0.2477], ["C", "4c", 0.25, 0.25, 0], ["C", "8f", 0.0752, 0.2748, 0.5003]]}}, "values": {"formation_energy_eV_per_atom": -0.689, "energy_above_hull_meV_per_atom": 95, "cohesive_energy_eV_per_atom": 6.46, "band_gap_eV": 0.0, "states_at_fermi_level_per_eV_per_atom": 0.38, "unenhanced_sommerfeld_coefficient_mJ_per_K2_per_mol_of_atoms": 0.89, "density_g_per_cm3": 6.63, "volume_Å3_per_atom": 17.49, "magnetic_order": "none", "formation_energy_with_spin_orbit_eV_per_atom": -0.688, "band_gap_with_spin_orbit_eV": 0.0, "states_at_fermi_level_with_spin_orbit_per_eV_per_atom": 0.38, "dimensions_of_bonding": 3, "is_polar": false, "nearest_neighbours_Å": {"Ta–C": 2.14, "Si–Si": 2.46, "Y–C": 2.48}, "neighbours": {"Y1 and Y2": "3 C at 2.48 to 2.54 Å, 3 Si at 3.01 to 3.10 Å, 4 Ta at 3.19 to 3.58 Å and 5 Y at 3.37 to 3.56 Å", "Ta": "3 C (1 at 2.14, 1 at 2.15 and 1 at 2.18 Å), 3 Si (2 at 2.74 and 1 at 2.78 Å), 1 Ta at 2.98 Å and 8 Y at 3.19 to 3.58 Å", "Si1 and Si2": "2 Si at 2.46 to 2.47 Å (60° apart), 2 Ta at 2.74 to 2.78 Å and 4 Y at 3.01 to 3.10 Å", "C1": "2 Ta at 2.18 Å (180° apart) and 4 Y (2 at 2.48 and 2 at 2.49 Å) [CTa₂Y₄ octahedron, angles 86 to 94°]", "C2": "2 Ta at 2.14 and 2.15 Å (88° apart) and 4 Y (2 at 2.48, 1 at 2.53 and 1 at 2.54 Å) [CTa₂Y₄ octahedron, angles 85 to 101°]"}, "lowest_mixture_of_other_formulas": [{"formula": "YSi", "space_group": "Cmcm", "share_of_atoms": 0.5, "formation_energy_eV_per_atom": -0.9, "structure_is_from": "the Materials Project"}, {"formula": "YTa2C3", "space_group": "P-3m1", "share_of_atoms": 0.5, "formation_energy_eV_per_atom": -0.668, "structure_is_from": "our own calculations"}], "energy_above_that_mixture_meV_per_atom": 95}, "notes_on_the_results": {"notes": ["Through its 3 C, each Y shares edges with 2 Y and 1 Ta, and corners with 5 Y (Y–C–Y 85 to 180°) and 4 Ta. Through its 3 C, Ta shares edges with 2 Y and 1 Ta, and corners with 8 Y and 1 Ta (Ta–C–Ta 180°). That count leaves out Si.", "No lower state came from starting with parallel spins."]}, "run_times": {"relaxation_and_ground_state": ["The learned potential PET-MAD, first guess at the structure, which DFT may not use (24 atoms): 16 s on 4 vCPUs (Intel Xeon).", "r²SCAN single point (24 atoms, 24 k-points, spin-polarised): 30 s on 4 vCPUs (Intel Xeon).", "r²SCAN single point, 4 runs (24 atoms): from 6 s (100 k-points, light settings) to 33 s (243 k-points) on 16 vCPUs, summing to 81 s.", "r²SCAN relaxation (24 atoms, 90 k-points, 6 steps): 33 s on 16 vCPUs (Intel Xeon).", "r²SCAN single point with band energies (24 atoms, 120 k-points, bands at 169 k-points): 24 s on 16 vCPUs (AMD EPYC).", "r²SCAN single point with density of states (24 atoms, 50 k-points, 400-point k-mesh for the density of states): 27 s on 16 vCPUs (Intel Xeon).", "r²SCAN+SOC single point with density of states (24 atoms, 50 k-points, 400-point k-mesh for the density of states): 77 s on 16 vCPUs (Intel Xeon).", "Together these used 68 vCPU-minutes."]}}